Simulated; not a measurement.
{"material": "A free film of antipolar orthorhombic (Pbca) Hf0.5Zr0.5O2 with (211) faces, 5 layers of cations thick, at its crystal's own lattice, with 4 × (H2O taken up) on each face of the cell", "series": ["A free film of antipolar orthorhombic (Pbca) Hf0.5Zr0.5O2 with (211) faces, 5 layers of cations thick, at its crystal's own lattice, with both faces ended alike. What changes is the ending.", "A free film of a compound in the phase antipolar orthorhombic (Pbca) with (211) faces, 5 layers of cations thick, at its crystal's own lattice, with 4 × (H2O taken up) on each face of the cell. What changes is the compound.", "A free film of antipolar orthorhombic (Pbca) Hf0.5Zr0.5O2 with (211) faces, 5 layers of cations thick, at its crystal's own lattice, with n × (H2O taken up) on each face of the cell. What changes is the number n."], "method": "Plane-wave PAW DFT in VASP 6.6.1, with static nuclei and a 600 eV cutoff, on a neutral periodic film of Zr20Hf20O88H16 with 14 Å of vacuum and a dipole correction. It was cut from the crystal's r²SCAN+rVV10 structure (indexed on a cell of 10.023, 5.238 and 5.063 Å at 90.0°, 90.0° and 90.0°), with a face of 7.286 × 12.391 Å at 88.9°. Hf and Zr fill alternate planes, which cross the film. Energies are on a 1×1 k-mesh that is shifted off Γ. Levels are on a 2×2 one with Γ, which can miss a band's edge, and so are HSE06's energies, as differences from r²SCAN+rVV10's. One-shot HSE06 is HSE06's energy and levels on r²SCAN+rVV10's orbitals, without self-consistency. There is no vibrational energy, substrate or electrode. The learned potential PET-MAD, with an electrostatic term of ours, relaxed 1752 arrangements of a face on 1 cut of the crystal, with the inside held, and then 48 whole films. It also relaxed 5 starts made from the forms that like films take at another thickness or strain, in a smaller cell or in a like compound, or from its own with Hf and Zr exchanged. With steps from PET-MAD, r²SCAN+rVV10 relaxed 7 structures, and this is the lowest that keeps the phase. The others ended +0.06, +0.10, +0.10, +0.11, +0.20 and +0.21 eV from it. No larger cell was searched, and no other phase unless this film or a like one fell into it. Every atom was free, with no symmetry. The other functionals' values are single points on that structure and on its crystal's. By our own marks, a film keeps its phase if at most a twentieth of its middle layers' bonds break, as few are new, and as vectors they lie within 0.35 Å of the crystal's on average. A bond that moves by over 1.2 Å counts as broken.", "known_errors": ["r²SCAN+rVV10's adsorption energies of water, with no vibrations, against 10 heats measured on oxides' powders: 39% off on average (our mark is 25%), and 10 are too large in size; the changes between them are 59% off (mark 50%), and 26 of 33 go the right way. This missed our marks.", "r²SCAN+rVV10's adsorption energies of water and ammonia, with no vibrations, against 6 from thermal desorption off single faces of TiO2 and MgO: 24% off on average (our mark is 25%), and 5 are too large in size; the changes between them are 40% off (mark 50%), and 6 of 6 go the right way. This met our marks.", "r²SCAN+rVV10's surface energies with water, against 7 measured on powders: 62% off on average (our mark is 25%), and 0 are too large in size; the changes between them are 92% off (mark 50%), and 13 of 17 go the right way. This missed our marks.", "The crystals' ionisation energies in HSE06, one-shot or self-consistent, against 9 from photoemission on oxides and GaN: 7% off on average (our mark is 10%), and 3 are too large in size; the changes between them are 71% off (mark 50%), and 24 of 27 go the right way. This missed our marks.", "A search with twice the effort, from another seed, found a lower form, by over 0.02 J/m², in 3 of 34 films with an ending or moved ions that keep their phase. The largest gain was 0.09 J/m², or 8% of their mean surface energy.", "The records give the forms so found, but a film with no such start may have missed as much.", "With hydrogen on the faces, the levels depend on which of several nearly tied arrangements is lowest. In 33 of our first 94 watered films with several forms, those within 0.1 eV of each other differed by over 0.5 eV in the vacuum's step, and by up to 1.9 eV, or 30% of an ionisation energy.", "In PBEsol, Quantum ESPRESSO's energies for each area differ from VASP's by 1.1% on average, in 82 of our bare films.", "On average over the 306 of our bare Hf0.5Zr0.5O2 films that had both, one-shot HSE06 differs from self-consistent HSE06 by 0.2% in the energy for each area, +0.05 eV (+0.6%) in the ionisation energy and +0.13 eV (+2.4%) in the gap."], "thickness_at_the_crystal's_density_nm": 1.47, "r²SCAN+rVV10_phase": "Of the 106 bonds that its middle has as cut, it has broken 0, and it has made 0 new. As vectors they lie 0.03 Å from the crystal's. The coordination there is 6.9. So it keeps its phase.", "energies": {"about": "The film's energy over that of its crystal and the gases, for the area of its two faces, so it's their mean. The cell takes up 8 H2O, as free molecules at 0 K.", "surface_energy_J_per_m2": {"r²SCAN+rVV10": 0.472, "r²SCAN": 0.335, "PBEsol": 0.282, "LDA": 0.225, "one-shot HSE06": 0.359, "spread_as_percent_of_the_main_value": 52}, "the_compound's_usual_phase": "monoclinic (P2₁/c)", "the_film's_energy_over_that_phase's_crystal_and_the_gases_meV_per_cation": {"r²SCAN+rVV10": 154.5, "r²SCAN": 135.4, "PBEsol": 120.3, "LDA": 90.3, "one-shot HSE06": 155.9}, "its_own_crystal's_part_of_that_meV_per_cation": {"r²SCAN+rVV10": 21.6, "r²SCAN": 40.9, "PBEsol": 40.9, "LDA": 26.8, "one-shot HSE06": 54.8}, "coverage": "4.43 × (H2O taken up) per nm²", "energy_of_the_change_from_the_bare_film_eV": {"for": "each (H2O taken up)", "r²SCAN+rVV10": -1.529, "r²SCAN": -1.367, "PBEsol": -1.353, "LDA": -1.78, "one-shot HSE06": -1.173, "methods_agree_on_the_sign": "yes"}}, "r²SCAN+rVV10_stress": {"about": "The film's stress beyond its crystal's, as the mean of its two faces. It's positive where a face would shrink, and x is along the cell's first axis.", "surface_stress_N_per_m": {"xx": 2.0, "yy": 2.98, "xy": -0.36}}, "levels_eV": {"the_top's_vacuum_over_the_bottom's": {"r²SCAN+rVV10": -0.44, "r²SCAN": -0.44, "PBEsol": -0.4, "LDA": -0.4}, "about_the_edges": "Against the vacuum beside each face. The film's own edges are its last filled and first empty levels, wherever in the film they lie. The crystal's edges are those of the bulk, placed by the mean potential at the middle layers' cations, so they leave out surface states and confinement.", "the_film's_own_edges": {"r²SCAN+rVV10": {"top": {"ionisation_energy": 6.22, "electron_affinity": 1.83}, "bottom": {"ionisation_energy": 6.66, "electron_affinity": 2.27}, "gap": 4.39}, "one-shot HSE06": {"top": {"ionisation_energy": 7.0, "electron_affinity": 1.37}, "bottom": {"ionisation_energy": 7.43, "electron_affinity": 1.8}, "gap": 5.63}}, "the_crystal's_edges": {"r²SCAN+rVV10": {"top": {"ionisation_energy": 6.36, "electron_affinity": 1.88}, "bottom": {"ionisation_energy": 6.8, "electron_affinity": 2.32}, "gap": 4.48}, "one-shot HSE06": {"top": {"ionisation_energy": 7.12, "electron_affinity": 1.42}, "bottom": {"ionisation_energy": 7.55, "electron_affinity": 1.85}, "gap": 5.7}}, "change_in_the_crystal's_ionisation_energy_from_the_bare_film_as_the_faces'_mean": {"r²SCAN+rVV10": -0.91, "one-shot HSE06": -0.92, "methods_agree_on_the_sign": "yes"}}, "r²SCAN+rVV10_structure": {"about": "Coordinations are Hoppe's effective ones, with their weighted bond lengths. An anion's charge is Bader's, with its hydrogens'. A face's anions are those down to 1.2 Å under its outer layer of cations.", "space_group_within_0.05_A": "P1", "its_cut_leaves_two_like_faces": true, "the_crystal": {"coordination": 6.9, "bond_A": 2.141, "bader_charge_e": 2.67, "anions": ["8 O on 3 cations at 2.11 Å, -1.33 e", "8 O on 4 cations at 2.18 Å, -1.34 e"]}, "layers_of_cations_from_the_top": {"coordination": [6.6, 6.8, 6.9, 6.8, 6.5], "bond_A": [2.151, 2.142, 2.142, 2.142, 2.142], "bader_charge_e": [2.66, 2.67, 2.67, 2.67, 2.67]}, "spacings_between_them_A": [2.951, 2.947, 2.949, 2.963], "their_changes_from_the_crystal's_percent": [0.2, 0.1, 0.1, 0.6], "each_face's_anions_and_any_foreign_ones_inside": {"top": ["8 O on 3 cations at 2.15 Å, -1.32 e", "4 O on 4 cations at 2.18 Å, -1.34 e", "1 OH on 1 cation at 2.09 Å, -0.69 e", "5 OH on 2 cations at 2.22 Å, -0.70 e", "1 OH2 on 1 cation at 2.32 Å, +0.01 e"], "bottom": ["8 O on 3 cations at 2.14 Å, -1.32 e", "4 O on 4 cations at 2.17 Å, -1.34 e", "2 OH on 1 cation at 2.10 Å, -0.68 e", "4 OH on 2 cations at 2.21 Å, -0.69 e", "1 OH2 on 1 cation at 2.28 Å, +0.03 e"]}, "cell_A": [[7.286, 0.0, 0.0], [0.248, 12.388, 0.0], [0.0, 0.0, 31.2]], "fractional_positions": {"H": "0.3983 0.8916 0.7753; 0.8592 0.3787 0.7703; 0.9889 0.6651 0.7600; 0.9580 0.4853 0.7554; 0.2405 0.4563 0.7550; 0.4834 0.0236 0.7453; 0.7639 0.9544 0.7448; 0.5557 0.5129 0.7397; 0.2162 0.7289 0.2611; 0.6238 0.2479 0.2592; 0.6805 0.7461 0.2561; 0.9484 0.2901 0.2498; 0.1256 0.5101 0.2371; 0.5611 0.8917 0.2355; 0.3093 0.4454 0.2298; 0.9876 0.6679 0.2247", "O": "0.9728 0.4043 0.7585; 0.5029 0.8937 0.7566; 0.9771 0.6077 0.7395; 0.3255 0.4857 0.7346; 0.4831 0.0946 0.7303; 0.8564 0.9866 0.7265; 0.6566 0.4879 0.7212; 0.7290 0.2632 0.7187; 0.2194 0.7578 0.7154; 0.2348 0.2797 0.7111; 0.7471 0.7793 0.7091; 0.2224 0.9602 0.6991; 0.4904 0.6676 0.6759; 0.9980 0.4958 0.6758; 0.9799 0.1607 0.6727; 0.6034 0.9614 0.6611; 0.4773 0.2011 0.6608; 0.9879 0.7020 0.6601; 0.3803 0.4568 0.6537; 0.7294 0.3609 0.6491; 0.9769 0.9163 0.6355; 0.3514 0.8204 0.6284; 0.1058 0.3157 0.6263; 0.2365 0.0861 0.6239; 0.7188 0.5837 0.6232; 0.7329 0.1151 0.6173; 0.2241 0.6099 0.6154; 0.7205 0.7796 0.6033; 0.4715 0.3300 0.5845; 0.9762 0.4989 0.5775; 0.4688 0.9933 0.5753; 0.4744 0.5298 0.5686; 0.9631 0.0239 0.5680; 0.8461 0.2849 0.5640; 0.0948 0.7876 0.5638; 0.2172 0.1885 0.5554; 0.4619 0.7444 0.5417; 0.8369 0.6474 0.5320; 0.5947 0.1463 0.5316; 0.7227 0.9114 0.5308; 0.2068 0.4097 0.5285; 0.2214 0.9411 0.5218; 0.7114 0.4381 0.5191; 0.2076 0.6073 0.5086; 0.9611 0.1572 0.4929; 0.4653 0.3263 0.4837; 0.9563 0.8199 0.4802; 0.9648 0.3551 0.4749; 0.4530 0.8519 0.4722; 0.3356 0.1126 0.4707; 0.5797 0.6166 0.4692; 0.7072 0.0156 0.4617; 0.9540 0.5694 0.4458; 0.3274 0.4754 0.4379; 0.0765 0.9754 0.4376; 0.6972 0.2351 0.4352; 0.2127 0.7399 0.4344; 0.7092 0.7684 0.4263; 0.2011 0.2643 0.4252; 0.6963 0.4355 0.4154; 0.4483 0.9859 0.3996; 0.9551 0.1548 0.3886; 0.4457 0.6486 0.3843; 0.4555 0.1808 0.3810; 0.9441 0.6784 0.3773; 0.8188 0.9409 0.3751; 0.0775 0.4395 0.3742; 0.1926 0.8514 0.3671; 0.4373 0.3900 0.3519; 0.7942 0.3000 0.3490; 0.1903 0.0689 0.3427; 0.7001 0.5667 0.3408; 0.5578 0.8091 0.3393; 0.2010 0.5959 0.3297; 0.6874 0.0937 0.3287; 0.1799 0.2596 0.3106; 0.9390 0.8133 0.3049; 0.9349 0.4708 0.2947; 0.4263 0.9965 0.2900; 0.9616 0.0149 0.2879; 0.4543 0.5010 0.2851; 0.3046 0.7718 0.2784; 0.5172 0.2723 0.2762; 0.6824 0.6737 0.2711; 0.8540 0.2605 0.2676; 0.0645 0.6391 0.2472; 0.6795 0.8714 0.2469; 0.1837 0.4354 0.2389", "Hf": "0.4918 0.3535 0.6949; 0.0017 0.8539 0.6936; 0.7681 0.6211 0.6883; 0.2572 0.1200 0.6882; 0.4867 0.6814 0.6021; 0.9931 0.1781 0.6001; 0.7358 0.9427 0.5987; 0.2413 0.4408 0.5968; 0.9776 0.5075 0.5065; 0.4836 0.0038 0.5061; 0.7317 0.2691 0.5023; 0.2290 0.7701 0.5020; 0.4696 0.3347 0.4125; 0.9691 0.8333 0.4107; 0.2196 0.0953 0.4099; 0.7183 0.5982 0.4080; 0.9524 0.1624 0.3196; 0.4648 0.6563 0.3152; 0.2138 0.4267 0.3115; 0.7154 0.9262 0.3079", "Zr": "0.4660 0.8378 0.6941; 0.9650 0.3364 0.6893; 0.2148 0.6012 0.6869; 0.7128 0.1095 0.6868; 0.9570 0.6680 0.5935; 0.4614 0.1685 0.5923; 0.2082 0.9278 0.5911; 0.7048 0.4298 0.5909; 0.4438 0.4963 0.5002; 0.9470 0.9937 0.5002; 0.6923 0.7578 0.4964; 0.1972 0.2570 0.4962; 0.9321 0.3255 0.4067; 0.4385 0.8219 0.4032; 0.6885 0.0805 0.4021; 0.1831 0.5838 0.4007; 0.4177 0.1475 0.3159; 0.9231 0.6451 0.3084; 0.1762 0.9135 0.3081; 0.6829 0.4077 0.3073"}}, "run_times": ["a crystal's r²SCAN+rVV10 relaxation in VASP, with steps from PET-MAD, 2 runs (12 to 24 atoms): 255 to 776 s each on 16 vCPUs (AMD EPYC).", "a search of the faces with the learned potential PET-MAD, 5 runs (120 to 144 atoms): 695 to 2,723 s each on 16 vCPUs (AMD EPYC, Intel Xeon).", "a film's r²SCAN+rVV10 relaxation in VASP, with steps from PET-MAD, 8 runs (120 to 144 atoms): 903 to 1,687 s each on 32 vCPUs (AMD EPYC, Intel Xeon).", "relaxations with the learned potential PET-MAD, 5 runs (120 to 144 atoms): 61 to 111 s each on 8 vCPUs (AMD EPYC, Intel Xeon).", "a film's single points in VASP, in r²SCAN+rVV10, r²SCAN, PBEsol and the LDA, with Bader's charges by critic2, 2 runs (120 to 144 atoms): 1,688 to 3,596 s each on 32 vCPUs (AMD EPYC).", "a film's one-shot HSE06 single point in VASP, after one in r²SCAN+rVV10, 2 runs (120 to 144 atoms): 4,429 to 6,339 s each on 32 vCPUs (AMD EPYC).", "a crystal's single points in VASP, in r²SCAN+rVV10, r²SCAN, PBEsol and the LDA, with Bader's charges by critic2 (24 atoms): 374 s on 8 vCPUs (AMD EPYC).", "a crystal's one-shot HSE06 single point in VASP, after one in r²SCAN+rVV10, 2 runs (24 atoms): 281 to 952 s each on 16 vCPUs (AMD EPYC, Intel Xeon).", "a crystal's single points in VASP, in r²SCAN+rVV10, r²SCAN, PBEsol and the LDA, with Bader's charges by critic2, 2 runs (12 to 24 atoms): 322 to 505 s each on 16 vCPUs (AMD EPYC).", "a crystal's one-shot HSE06 single point in VASP, after one in r²SCAN+rVV10 (12 atoms): 210 s on 8 vCPUs (AMD EPYC).", "a molecule's r²SCAN+rVV10 relaxation in VASP, and its single points in the other functionals (3 atoms): 457 s on 16 vCPUs (AMD EPYC)."]}